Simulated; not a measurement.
{"material": "amorphous SiO₂/largely crystalline HfO₂ with an oxide layer of 75% Gd and 25% Be", "family": "dipole layers between amorphous silica and largely crystalline hafnia", "design": {"dopant": "Be", "codopant": "Gd", "share": 75}, "added_cations_1e14_per_cm2": {"Be": 1.81, "Gd": 5.44}, "method": "Learned potentials made this structure. NEP89 quenched the two films, and PET-MAD relaxed them, and then, with every mass set to 25 u, melted the middle of the stack at 5000 K, held it at 3200 K for 4.5 ps, cooled it to 1400 K in 9 ps and then to 100 K, and relaxed it. r²SCAN in VASP at 420 eV (PAW, Γ point, dipole correction) then relaxed it for up to 12 steps, towards 0.12 eV/Å. Atoms tagged 0 stayed where the potentials put them, and those tagged 2 moved as one body. A threshold shift is the vacuum step of a blank, which is the same stack with a layer of HfO₂, less this stack's. The learned potential is poor for open 4f shells, so it melted Y in place of Gd, and only the DFT relaxation tells the two apart. There Gd is trivalent, with its 4f electrons held in the core, so their levels are left out of the gap. Our DFT code has no PAW file of Eu, Gd or Yb with 4f in the core, so VASP calculated these cells. The undoped ones are our DFT code's.", "check_against_measurements": "This method missed its check: for six elements, differences between mean shifts were 0.32 V off, where 0.25 was allowed and predicting no change gives 0.44. That supports a large change's direction, and not its size. The other quantities are unchecked. No measured shift was compared for Be. Measured with Gd alone, in other stacks: about −0.35 V from a cap of unknown dose, though +0.11 V without the gate's silicon overlayer (Caraveo-Frescas et al., Applied Physics Letters, 2012).", "limits": "There is no silicon channel, gate metal or fixed charge, and the layer was put at the interface by hand. The potentials have no explicit long-range electrostatics. PET-MAD's energies favour large dipoles more than r²SCAN's do, so it probably exaggerates differences between layers. The slab's free faces can set its gap. The melt's height is fixed by an assumed volume for each oxide, which the added thickness mostly repeats.", "note": "This is one small glass. Its step scatters from glass to glass by 0.6 to 1.2 V, depending on the layer, so only the mean of many is a prediction. A state's shares are of its weight inside VASP's PAW spheres, and another division would give other shares.", "zero_of_the_shifts": "The blank only adds HfO₂ to HfO₂, which should shift nothing, yet its vacuum step lies 0.26 ± 0.05 V from that of the stack with no layer, for an unknown cause. So the zero of these shifts is unsure by about that much, and those from the blank were mostly more negative than the measured ones.", "threshold_shift_of_all_cells_V": {"mean": -0.339, "standard_error": 0.062, "cells": 125, "mean_from_the_stack_with_no_layer": -0.072}, "r2SCAN": {"vacuum_step_hafnia_less_silica_eV": -1.409, "slab_gap_eV": 4.18, "highest_filled_state_shares": {"O": 0.9, "Si": 0.0, "Hf": 0.02, "Be": 0.01, "Gd": 0.07}, "lowest_empty_state_shares": {"O": 0.15, "Si": 0.0, "Hf": 0.83, "Be": 0.0, "Gd": 0.02}, "threshold_shift_V": -0.116, "largest_force_left_eV_per_angstrom": 0.19, "dopants": {"Be": {"effective_coordination_number": 3.01, "oxygen_bond_angstrom": 1.571, "share_of_its_oxygens_on_Si": 0.67, "share_of_its_oxygens_on_Hf": 0.17}, "Gd": {"effective_coordination_number": 5.56, "oxygen_bond_angstrom": 2.264, "share_of_its_oxygens_on_Si": 0.46, "share_of_its_oxygens_on_Hf": 0.54}}, "Si_O_Si_bridges": 41, "oxygens_on_one_Si": 13, "O_O_bonds": 0}, "structure_from_the_learned_potentials": {"cell_angstrom": [10.5, 10.5, 29.0], "elements": "O Si Si O O O Si O O O O Si O Si Si O Si Si O O O Si Si O O O O O O O O O Si O O O Si Si O O O Si O O O O Si O Si O Si O O O O Si O O Si Si O O Si Si O O Si O Si O O O Hf O O Hf O O Hf O O O Hf Hf Hf O O Hf O O Hf O O Hf O O O Hf O O O O O O Hf Hf O O O O O O O O O O O Hf Hf O O O O O O Hf Hf O O Hf O O Hf Hf Hf O O O O Hf O Hf Hf Hf Be O O O O O Gd Gd Gd Gd O Gd Be O O Gd O O O", "tags": "1101111001111010111110111011011110010100000000110000011001111100100100001221221122211221221112221111111221112112122212211121221222112222211112211111111111111111111", "positions_angstrom": [[1.551, 2.463, 9.673], [1.771, 8.056, 9.662], [0.545, 3.571, 9.074], [0.656, 2.717, 12.113], [0.174, 4.566, 10.313], [9.058, 3.689, 12.126], [4.52, 1.512, 12.097], [4.433, 6.752, 5.487], [5.133, 9.379, 5.983], [9.049, 9.267, 10.791], [4.826, 5.491, 9.697], [0.075, 4.314, 11.902], [9.121, 1.324, 13.397], [8.955, 9.348, 7.124], [5.323, 8.321, 12.23], [5.259, 4.156, 5.543], [9.424, 7.709, 10.89], [7.062, 9.285, 14.725], [1.595, 9.5, 13.455], [5.019, 1.261, 10.567], [9.123, 7.072, 12.319], [8.358, 6.497, 8.377], [2.453, 9.824, 12.124], [4.259, 6.056, 14.716], [3.25, 2.552, 11.824], [4.256, 7.725, 7.924], [8.644, 6.647, 9.95], [0.692, 5.284, 12.938], [6.817, 6.023, 8.301], [6.133, 9.041, 13.436], [5.948, 6.904, 11.931], [6.893, 0.359, 15.13], [5.712, 0.024, 9.791], [9.848, 2.943, 8.1], [9.446, 10.3, 8.338], [3.788, 0.134, 12.61], [4.066, 5.213, 5.921], [1.882, 2.023, 11.18], [5.896, 3.523, 7.953], [5.955, 1.586, 6.028], [10.474, 4.151, 5.81], [6.244, 3.152, 6.408], [1.408, 8.662, 8.161], [2.59, 8.597, 5.92], [10.284, 9.016, 6.198], [8.441, 7.936, 7.698], [3.392, 7.361, 14.48], [9.426, 1.373, 10.651], [6.064, 0.06, 6.642], [7.864, 3.404, 6.221], [1.165, 8.214, 6.628], [2.559, 4.74, 5.474], [1.379, 4.453, 7.977], [7.29, 0.286, 9.773], [1.548, 0.494, 11.376], [1.242, 4.994, 6.425], [0.971, 6.608, 6.456], [2.506, 6.636, 9.479], [9.486, 2.072, 12.107], [8.85, 0.067, 9.843], [5.403, 9.213, 10.784], [7.001, 4.252, 10.264], [9.262, 3.897, 6.885], [3.867, 6.323, 8.714], [2.612, 8.914, 10.753], [5.434, 0.229, 8.141], [4.122, 8.143, 6.326], [0.462, 7.644, 10.496], [6.134, 4.733, 9.015], [9.126, 5.378, 7.527], [7.634, 10.082, 6.484], [3.843, 5.244, 7.52], [3.812, 2.585, 18.319], [5.49, 7.699, 21.71], [5.489, 10.422, 21.516], [0.62, 3.104, 16.877], [8.99, 7.699, 21.708], [7.242, 5.213, 23.471], [0.194, 7.665, 17.248], [7.211, 5.624, 16.771], [8.992, 10.422, 21.517], [0.239, 2.772, 23.521], [8.99, 3.92, 23.098], [9.092, 4.994, 19.43], [8.88, 5.161, 15.735], [3.739, 5.213, 23.471], [8.988, 2.448, 21.708], [3.518, 7.638, 17.984], [3.739, 8.021, 23.523], [7.239, 2.771, 23.526], [8.822, 10.337, 19.264], [0.213, 0.603, 19.757], [9.86, 6.891, 15.522], [8.991, 9.169, 23.1], [0.24, 8.021, 23.523], [0.24, 10.464, 23.474], [8.729, 0.829, 17.588], [1.943, 5.073, 19.332], [5.354, 6.809, 17.981], [5.312, 1.204, 17.895], [7.299, 6.422, 19.769], [6.933, 9.148, 18.962], [9.273, 8.598, 18.298], [0.239, 5.214, 23.471], [1.99, 3.919, 23.098], [7.393, 7.453, 17.812], [3.767, 3.93, 19.782], [0.739, 1.531, 15.666], [7.24, 10.462, 23.474], [3.699, 1.177, 19.925], [0.544, 4.528, 15.477], [8.991, 5.173, 21.514], [2.381, 3.836, 17.589], [1.99, 10.422, 21.516], [5.49, 5.173, 21.515], [5.49, 2.448, 21.711], [7.25, 1.083, 19.877], [5.49, 3.92, 23.098], [7.239, 6.584, 21.998], [3.59, 6.445, 19.758], [7.331, 3.942, 19.289], [0.283, 6.237, 19.955], [1.99, 2.447, 21.708], [9.289, 6.151, 17.787], [3.74, 2.772, 23.524], [3.739, 1.333, 21.999], [5.554, 5.148, 19.315], [7.24, 8.021, 23.525], [1.989, 5.173, 21.515], [1.99, 9.169, 23.099], [0.2, 3.824, 18.934], [3.904, 9.211, 19.159], [0.239, 6.583, 21.997], [5.491, 9.169, 23.1], [0.238, 1.333, 21.998], [1.989, 7.699, 21.707], [3.74, 10.463, 23.474], [5.221, 3.94, 17.668], [1.855, 6.464, 17.754], [2.08, 10.454, 19.336], [2.355, 1.152, 17.727], [7.239, 1.333, 22.0], [3.739, 6.584, 21.997], [5.524, 10.443, 19.415], [6.263, 1.671, 14.549], [8.62, 9.222, 14.282], [9.088, 3.378, 16.724], [0.237, 9.262, 15.869], [3.822, 8.084, 13.01], [1.715, 9.014, 17.957], [2.072, 10.262, 15.879], [10.418, 8.108, 13.853], [7.424, 5.465, 11.995], [5.722, 4.786, 15.507], [6.917, 8.371, 16.068], [9.255, 0.535, 15.428], [1.171, 5.463, 14.408], [1.825, 6.878, 14.467], [5.552, 1.983, 13.193], [7.167, 2.457, 17.626], [6.422, 2.773, 15.569], [3.462, 8.357, 15.848], [7.622, 5.06, 14.208]]}, "structure_after_r2SCAN": {"cell_angstrom": [10.5, 10.5, 29.0], "elements": "O Si Si O O O Si O O O O Si O Si Si O Si Si O O O Si Si O O O O O O O O O Si O O O Si Si O O O Si O O O O Si O Si O Si O O O O Si O O Si Si O O Si Si O O Si O Si O O O Hf O O Hf O O Hf O O O Hf Hf Hf O O Hf O O Hf O O Hf O O O Hf O O O O O O Hf Hf O O O O O O O O O O O Hf Hf O O O O O O Hf Hf O O Hf O O Hf Hf Hf O O O O Hf O Hf Hf Hf Be O O O O O Gd Gd Gd Gd O Gd Be O O Gd O O O", "tags": "1101111001111010111110111011011110010100000000110000011001111100100100001221221122211221221112221111111221112112122212211121221222112222211112211111111111111111111", "positions_angstrom": [[1.576, 2.495, 9.706], [1.812, 8.129, 9.666], [0.545, 3.571, 9.074], [0.684, 2.787, 12.117], [0.246, 4.625, 10.278], [9.073, 3.735, 11.975], [4.62, 1.679, 12.06], [4.433, 6.752, 5.487], [5.133, 9.379, 5.983], [8.8, 9.262, 10.639], [4.794, 5.437, 9.683], [0.082, 4.385, 11.855], [9.04, 1.453, 13.317], [8.955, 9.348, 7.124], [5.521, 8.39, 11.943], [5.259, 4.156, 5.543], [9.398, 7.791, 10.827], [7.343, 9.197, 14.442], [1.864, 9.461, 13.358], [5.022, 1.47, 10.495], [9.081, 7.123, 12.232], [8.358, 6.497, 8.377], [2.732, 9.84, 12.044], [4.874, 6.17, 14.144], [3.298, 2.68, 11.888], [4.256, 7.725, 7.924], [8.834, 6.615, 9.884], [0.606, 5.415, 12.894], [6.817, 6.023, 8.301], [6.396, 8.875, 13.201], [6.065, 7.031, 11.396], [7.076, 0.25, 14.848], [5.783, 0.262, 9.736], [9.848, 2.943, 8.1], [9.446, 10.3, 8.338], [3.992, 0.253, 12.586], [4.066, 5.213, 5.921], [1.953, 2.092, 11.219], [5.896, 3.523, 7.953], [5.955, 1.586, 6.028], [10.474, 4.151, 5.81], [6.244, 3.152, 6.408], [1.408, 8.662, 8.161], [2.59, 8.597, 5.92], [10.284, 9.016, 6.198], [8.441, 7.936, 7.698], [3.767, 7.309, 14.162], [9.584, 1.329, 10.637], [6.064, 0.06, 6.642], [7.864, 3.404, 6.221], [1.165, 8.214, 6.628], [2.559, 4.74, 5.474], [1.379, 4.453, 7.977], [7.34, 0.658, 9.702], [1.746, 0.549, 11.429], [1.242, 4.994, 6.425], [0.971, 6.608, 6.456], [2.499, 6.674, 9.496], [9.513, 2.138, 12.03], [8.829, 0.144, 9.8], [5.54, 9.452, 10.677], [7.029, 4.244, 10.237], [9.262, 3.897, 6.885], [3.867, 6.323, 8.714], [2.776, 9.024, 10.606], [5.434, 0.229, 8.141], [4.122, 8.143, 6.326], [0.501, 7.939, 10.631], [6.134, 4.733, 9.015], [9.126, 5.378, 7.527], [7.634, 10.082, 6.484], [3.843, 5.244, 7.52], [4.066, 2.584, 18.025], [5.756, 7.69, 21.338], [5.755, 10.414, 21.145], [0.928, 2.959, 16.723], [9.255, 7.69, 21.337], [7.507, 5.204, 23.099], [0.505, 7.638, 17.011], [7.492, 5.515, 16.647], [9.258, 10.413, 21.145], [0.505, 2.763, 23.149], [9.255, 3.911, 22.726], [9.416, 4.896, 19.062], [9.202, 5.09, 15.62], [4.004, 5.204, 23.1], [9.254, 2.439, 21.337], [3.803, 7.629, 17.678], [4.005, 8.012, 23.152], [7.505, 2.762, 23.155], [9.091, 10.295, 18.964], [0.478, 0.59, 19.423], [10.397, 6.673, 15.26], [9.257, 9.16, 22.728], [0.506, 8.012, 23.151], [0.506, 10.455, 23.102], [9.062, 0.832, 17.329], [2.242, 5.073, 19.012], [5.616, 6.789, 17.64], [5.53, 1.183, 17.553], [7.554, 6.435, 19.448], [7.195, 9.152, 18.61], [9.55, 8.586, 18.013], [0.504, 5.205, 23.1], [2.256, 3.91, 22.726], [7.681, 7.423, 17.56], [4.036, 3.937, 19.464], [0.948, 1.468, 15.396], [7.505, 10.453, 23.102], [3.962, 1.169, 19.579], [0.79, 4.319, 15.281], [9.257, 5.164, 21.142], [2.665, 3.835, 17.265], [2.256, 10.413, 21.145], [5.756, 5.164, 21.144], [5.756, 2.439, 21.339], [7.505, 1.064, 19.524], [5.756, 3.911, 22.726], [7.505, 6.575, 21.626], [3.876, 6.458, 19.434], [7.581, 3.958, 19.101], [0.546, 6.246, 19.577], [2.256, 2.439, 21.337], [9.566, 6.183, 17.491], [4.006, 2.763, 23.152], [4.005, 1.324, 21.628], [5.855, 5.147, 18.989], [7.506, 8.012, 23.154], [2.255, 5.164, 21.143], [2.256, 9.16, 22.727], [0.608, 3.77, 18.817], [4.181, 9.228, 18.797], [0.505, 6.574, 21.625], [5.756, 9.161, 22.728], [0.504, 1.324, 21.627], [2.255, 7.691, 21.335], [4.005, 10.454, 23.103], [5.496, 3.892, 17.39], [2.163, 6.448, 17.432], [2.341, 10.459, 19.001], [2.533, 1.225, 17.439], [7.505, 1.325, 21.628], [4.005, 6.575, 21.626], [5.781, 10.431, 19.064], [6.638, 1.664, 14.318], [8.906, 9.156, 13.985], [9.446, 3.512, 16.9], [0.517, 9.14, 15.602], [4.006, 8.222, 12.72], [1.998, 8.997, 17.667], [2.356, 10.224, 15.533], [10.73, 7.95, 13.55], [7.398, 5.52, 11.959], [6.015, 4.735, 15.285], [7.296, 8.266, 15.781], [9.497, 0.422, 15.197], [1.284, 5.478, 14.357], [2.269, 6.686, 14.184], [5.711, 2.143, 13.114], [7.462, 2.437, 17.448], [6.988, 2.751, 15.324], [3.799, 8.255, 15.563], [7.927, 5.106, 14.113]]}, "run_times": ["melt and quench of 2 cells with the learned potential PET-MAD, 64 runs (163 atoms): 2,070 to 7,181 s each on 4 vCPUs (AMD EPYC, Intel Xeon).", "r²SCAN relaxation in VASP, 127 runs (163 atoms): 736 to 7,932 s each on 16 vCPUs (AMD EPYC, Intel Xeon).", "HSE06 single point in VASP, 4 runs (163 atoms): 1,262 to 3,246 s each on 16 vCPUs (AMD EPYC)."]}